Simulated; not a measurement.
{"formula": "Bi2ScAlO6", "space_group": "P2_1/c", "property": "relaxed structure and formation energy", "method": {"name": "r²SCAN", "program": "dft", "known_error": "On oxides and halides in our tests, it missed measured formation enthalpies by 0.07 eV per atom and volumes by 1% on average. Its competing phases and elements may have used any of our builds. Put on one zero, their energies agreed within 0.13 meV per atom in nine of ten, but about one magnetic run in fifty ended in another state."}, "notes": ["A learned potential took the relaxation's first steps, and DFT finished it. No distortion of lower symmetry was looked for, except any that an order of spins or orbitals brings, so the crystal may be unstable against one.", "The values with spin–orbit coupling rest on a further run, with no atom moved. All the others leave it out. In our tests on four compounds of Pb, formation energies lay 0.12 eV per atom below measured enthalpies on average without the coupling, and 0.03 below with it.", "The hull is built from a list of measured and predicted phases of these elements, in the same method. Most of those were relaxed by a learned potential and then loosely by DFT, which in a few left the potential's cell as it was.", "In our tests the cohesive energies of 22 transition metals missed by 0.4 eV per atom on average, and a compound carries its elements' errors in proportion.", "Without spin–orbit coupling, which lowers free atoms of Tl, Pb, Bi and Po, the cohesive energy is too high.", "A label such as O1 counts that element's sites, in the structure's order.", "Our list of phases has no other structure of this formula, so none was compared.", "With spin–orbit coupling a gap in r²SCAN is usually too narrow, so it needn't be nearer the real one than the gap without."], "structure": {"cell": {"a": 5.446, "b": 5.612, "c": 9.506, "beta": 124.83}, "sites": [["Bi", "4e", 0.2433, 0.0428, 0.7508], ["Sc", "2a", 0, 0, 0], ["Al", "2d", 0.5, 0, 0.5], ["O", "4e", 0.1676, 0.1923, 0.4555], ["O", "4e", 0.2693, 0.7126, 0.456], ["O", "4e", 0.3513, 0.0238, 0.2615]], "relaxed_in": "r²SCAN", "before_relaxation": {"source": "a calculated one from the Alexandria database", "space_group": "P2_1/c", "cell": {"a": 5.486, "b": 5.673, "c": 9.581, "beta": 124.89}, "sites": [["Bi", "4e", 0.2416, 0.0473, 0.7504], ["Sc", "2a", 0, 0, 0], ["Al", "2d", 0.5, 0, 0.5], ["O", "4e", 0.1669, 0.1923, 0.4551], ["O", "4e", 0.2672, 0.7128, 0.4547], ["O", "4e", 0.3519, 0.0258, 0.2616]]}}, "values": {"formation_energy_eV_per_atom": -2.379, "energy_above_hull_meV_per_atom": 65, "cohesive_energy_eV_per_atom": 5.3, "band_gap_eV": 3.11, "gap_is_direct": false, "least_direct_gap_eV": 3.23, "density_g_per_cm3": 8.16, "volume_Å3_per_atom": 11.92, "magnetic_order": "none", "formation_energy_with_spin_orbit_eV_per_atom": -2.279, "band_gap_with_spin_orbit_eV": 2.53, "least_direct_gap_with_spin_orbit_eV": 2.64, "dimensions_of_bonding": 3, "is_polar": false, "nearest_neighbours_Å": {"Al–O": 1.93, "Sc–O": 2.1, "Bi–O": 2.31}, "neighbours": {"Bi": "8 O at 2.31 to 2.73 Å [2 more O at 3.19 to 3.22 Å]", "Sc": "6 O (2 at 2.10 and 4 at 2.11 Å) [ScO₆ octahedron]", "Al": "6 O (2 at 1.93 and 4 at 1.94 Å) [AlO₆ octahedron]", "O1": "1 Al at 1.94 Å, 1 Sc at 2.11 Å (Al–O–Sc 151°) and 3 Bi (1 at 2.36, 1 at 2.66 and 1 at 2.73 Å)", "O2": "1 Al at 1.94 Å, 1 Sc at 2.11 Å and 3 Bi (1 at 2.36 and 2 at 2.70 Å)", "O3": "1 Al at 1.93 Å, 1 Sc at 2.10 Å and 2 Bi at 2.31 and 2.49 Å"}, "shortest_distances_of_other_pairs_Å": {"Bi–Al": 3.22, "Bi–Sc": 3.23, "Bi–Bi": 3.85, "Sc–Al": 3.9}, "lowest_mixture_of_other_formulas": [{"formula": "Bi2O3", "space_group": "P2_1/c", "share_of_atoms": 0.375, "formation_energy_eV_per_atom": -1.284, "structure_is_from": "the Materials Project"}, {"formula": "Bi2Al4O9", "space_group": "Pbam", "share_of_atoms": 0.375, "formation_energy_eV_per_atom": -2.661, "structure_is_from": "the Materials Project"}, {"formula": "Sc2O3", "space_group": "Ia-3", "share_of_atoms": 0.25, "formation_energy_eV_per_atom": -3.857, "structure_is_from": "the Materials Project"}], "energy_above_that_mixture_meV_per_atom": 65}, "notes_on_the_results": {"notes": ["Through its 8 O, Bi shares faces with 1 Sc and 1 Al, edges with 4 Bi, 2 Sc and 2 Al, and corners with 6 Bi, 1 Sc and 1 Al. Through its 6 O, Sc shares faces with 2 Bi, edges with 4 Bi, and corners with 2 Bi and 6 Al. Through its 6 O, Al shares faces with 2 Bi, edges with 4 Bi, and corners with 2 Bi and 6 Sc.", "The formation energy is relative to rhombohedral Bi, hcp Sc (ferromagnetic in r²SCAN, unlike the real metal; the moments lower that metal by about 40 meV per Sc atom), fcc Al and O₂ molecules.", "No moments survive from a start with parallel spins.", "The band gap is indirect, from a point near k = (0, 0.33, 0) to Γ. The least direct gap lies at Γ. Here k is in the reciprocal axes of the conventional cell.", "Without spin–orbit coupling, a wide gap in r²SCAN of an oxide of Bi is typically within about 10% of the measured edge of absorption."]}, "run_times": {"relaxation_and_ground_state": ["The learned potential PET-MAD, first guess at the structure, which DFT may not use (20 atoms): 14 s on 4 vCPUs (Intel Xeon).", "r²SCAN single point, 2 runs (20 atoms): 7 s (24 k-points) and 13 s (36 k-points, spin-polarised) on 4 vCPUs (AMD EPYC).", "r²SCAN single point (20 atoms, 168 k-points): 12 s on 16 vCPUs (AMD EPYC).", "r²SCAN relaxation (20 atoms, 36 k-points, 7 steps): 13 s on 16 vCPUs (AMD EPYC).", "r²SCAN single point with band energies, 2 runs (20 atoms, 36 k-points): 8 s (bands at 41 k-points) and 11 s (bands at 92 k-points) on 16 vCPUs (AMD EPYC).", "r²SCAN+SOC single point with band energies, 2 runs (20 atoms, 24 k-points): 10 s (bands at 13 k-points) and 14 s (with a search for the band edges over many further k-points) on 16 vCPUs (AMD EPYC).", "Together these used 20 vCPU-minutes."]}}